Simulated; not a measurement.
{"formula": "UAuGa", "space_group": "P6_3/mmc", "property": "orbital make-up of the electronic states", "method": {"name": "r²SCAN, with Löwdin's projections of the states", "program": "our DFT code", "known_error": "In our tests on 61 crystals, our DFT code and VASP agreed within 0.05 eV on a centre and 1 point on a share nine times in ten, but another choice of orbitals often changes a share by 10 to 60% of itself, and typically moves a centre by 0.1 eV, or by 0.3 for an early metal's d and 0.7 for a metal's p."}, "notes": ["Our DFT code projects the states on free atoms' orbitals, made orthogonal by Löwdin's method, and our own script averages over energy, so counts and shares are approximate.", "A shell's centre is the mean energy of the middle 80% of its filled states, over all its element's atoms, and its marks are the means around their 10% and 90% points. Its count includes its share of the bonds, so a formally empty shell has one too.", "Energies are from the Fermi level, and states are counted down to −12 eV, or −17 for U 6d, Ga 4s and Ga 4p. A shell may have gaps between its marks, so its centre is a mean and needn't be a level. Weight in a distant band can pull a mark far out, and the centre too.", "In reality the 5f states of U are much changed by spin–orbit coupling and by correlation, which are left out, so their figures are only a rough guide.", "Densities of states are of both spins, and are converged to about 5%, except beside narrow peaks and in dips. Those at the Fermi level are averaged over about 0.1 eV, so beside a steep edge they take in its tail.", "The rest of the states lies in shells that aren't named, such as most elements' outer s, or in no orbital, as between the atoms. Most metals' empty p shells aren't projected on, so their neighbours' counts and shares take in part of that weight.", "The d shell of U is wide enough to take in part of the neighbours' states, so its weight in the filled states and at the Fermi level can be too high.", "These states are calculated without spin–orbit coupling, which would split Au 5d.", "The remaining notes are on the crystal's structure and ground state.", "A partly filled 5f shell has several states in r²SCAN, and a calculation can end in one that is up to 0.1 eV per atom above the lowest, with another gap and another ranking of the magnetic orders. In our tests, r²SCAN's volumes for metals with moments on uranium ran from 4% too small to 7% too large.", "DFT can miss strong correlation in the 5f bands of uranium, so the real states at the Fermi level may be quite different.", "r²SCAN can give a metal moments that are too large, or that the real one lacks, and can choose the wrong order."], "caution": "The crystal's structure or ground state is in some doubt; see the notes after the results.", "values": {"filled_shells": {"U 6d": {"electrons_per_atom": 2.8, "centre_eV": -3.36, "lower_mark_eV": -7.3, "upper_mark_eV": -0.8}, "U 5f": {"electrons_per_atom": 3.0, "centre_eV": -0.88, "lower_mark_eV": -2.6, "upper_mark_eV": -0.3}, "Au 5d": {"electrons_per_atom": 9.4, "centre_eV": -5.43, "lower_mark_eV": -6.3, "upper_mark_eV": -4.2}, "Ga 4s": {"electrons_per_atom": 1.1, "centre_eV": -6.68, "lower_mark_eV": -8.5, "upper_mark_eV": -2.7}, "Ga 4p": {"electrons_per_atom": 2.1, "centre_eV": -2.97, "lower_mark_eV": -6.2, "upper_mark_eV": -0.7}}, "states_at_the_fermi_level_per_eV_per_atom": 0.47, "mean_states_per_eV_per_atom_in_ranges_from_the_fermi_level": {"−1.5 to 0 eV": 0.94, "−0.3 to 0 eV": 0.47, "0 to 0.3 eV": 0.56, "0 to 1.5 eV": 1.55}, "shares_at_the_fermi_level_percent": {"U 5f": 63, "U 6d": 14, "Ga 4p": 11, "Au 5d": 5, "Ga 4s": 2, "the rest": 4}, "states_at_the_fermi_level_per_eV_per_atom_of_its_element": {"U 6d": 0.2, "U 5f": 0.89, "Au 5d": 0.075, "Ga 4s": 0.021, "Ga 4p": 0.16}}, "structure": {"cell": {"a": 4.799, "c": 5.945}, "sites": [["U", "2a", 0, 0, 0], ["Au", "2c", "1/3", "2/3", 0.25], ["Ga", "2d", "1/3", "2/3", 0.75]], "relaxed_in": "r²SCAN", "starting_structure": "a calculated one from the Materials Project"}, "ground_state": {"method": "r²SCAN", "program": "our DFT code", "energy_above_hull_meV_per_atom": 0, "magnetic_order": "antiferromagnetic"}, "notes_on_the_results": {"notes": ["Within 1.5 eV of the Fermi level the density of states, per eV and atom and averaged over about 0.1 eV, is highest (3.48) at +1.35 eV. Within 1.5 eV of the Fermi level it is lowest (0.45) at +0.05 eV.", "The remaining notes are on the crystal's structure and ground state.", "The ground state's moments on uranium are the spins alone, without the orbital moments that spin–orbit coupling brings. The real moments on uranium, and their order, may be quite different, and in many such metals they vanish."]}, "run_times": {"this_property": ["Our DFT code, r²SCAN single point with density of states (12 atoms, 240 k-points, 1,232-point k-mesh for the density of states, spin-polarised): 4.3 min on 16 vCPUs (Intel Xeon)."]}}